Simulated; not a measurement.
{"material": "amorphous La₀.₅Si₀.₅O₁.₅N₀.₁₇ on monolayer MoTe₂", "family": "amorphous insulators on monolayer channels", "design": {"channel": "MoTe2", "host": "Si", "guest": "La", "share": 0.5, "nitrogen": 0.1}, "what": "one periodic stack of amorphous La₀.₅Si₀.₅O₁.₅N₀.₁₇ and monolayer MoTe₂, with two interfaces", "formula": "La27Mo12H8N9O85Si27Te24", "method": "A stack is periodic, with one perfect trigonal prismatic sheet of 12 formula units between the two faces of a film of the insulator. The film was melted and quenched alone by the learned potential PET-MAD, with every mass set to 25 u, and four hydrogens on each face, which extra anions balance (two H₂O in an oxide). Restraints kept it within 21 Å, the anions apart, and each hydrogen on an anion near its face. That potential, with D3's dispersion, laid the sheet on the film and set the stack's height. Then r²SCAN+rVV10 relaxed its atoms for up to about eight steps at Γ, and r²SCAN at one other k-point lined up the sheet and the film's middle by the potentials at their atoms. The insulator's edges are medians over 6 cells of the glass alone, which PET-MAD quenched and r²SCAN relaxed. They are from PBE0 with 1/ε∞ of exact exchange, in one snapshot of PET-MAD's zero-point and 300 K vibrations. The sheet is cut from the 2H crystal, as r²SCAN+rVV10 relaxes that. Its edges are the free sheet's in HSE06, each moved as spin–orbit coupling moves r²SCAN's. The code is our DFT code, but for the crystal, the spin–orbit shifts and the glass's ε∞, which are VASP's.", "check_against_measurements": {"summary": "This method failed its check, against 20 barriers for holes by photoemission on MoS₂ and WS₂ of one or more layers. A change of insulator was 1.31 eV off (root mean square), where 0.5 was allowed and predicting no change gives 1.28. The values were 1.0 eV off, and the worst, one each of TiO₂ and ZnO, 2.5 eV. Three changes of channel on silica were 0.95 eV off, against 0.57. Six conduction edges by internal photoemission were from 0.4 eV too low to 1.4 eV too high. These figures are from before hydrogen was tethered to the anions in the melt. The channel's gap, which the barrier for electrons subtracts, is unchecked, as are the density, the permittivity and the bonds.", "properties": {}}, "caveats": ["The barriers rest on the dipoles of the film's faces, which the potential and the assumed amount of hydrogen set, and the standard errors leave that out. The potential feels no long-range field, and nothing keeps a film unpolarised. So a stack's barriers are for the film's middle, between faces whose own can differ by 2 eV. An insulator that is grown on a sheet may meet it quite differently, and its screening of the sheet's gap isn't included.", "A stack has a gap if r²SCAN gives it over 0.3 eV at its one k-point. The others are averaged in, and the mean is unsound if they are the majority.", "By our own rule, a cell is partly crystallised if its cations' strongest Bragg peak is over half a perfect crystal's. Glassy ones have 0.15 to 0.4 of it, and some lie between.", "The hybrid's gaps of these glasses can miss those of real films by about 2 eV either way. Silica's is 9.9 eV against a measured 8.9 (Afanas'ev and Stesmans, 2000).", "The quick quench leaves defects in some films, such as molecules of water, or silicon with under four anions."], "against_photoemission": "This very pair wasn't compared. In the check's SiO₂ on multilayer MoTe₂, the insulator's conduction edge over the channel's valence edge is 0.28 eV below one group's measured value. Nitrogen moves the valence edge, and this design may miss by another amount.", "this_stack": {"electron_barrier_ev": 2.339, "hole_barrier_ev": 2.005, "r2scan_gap_at_one_k_point_ev": 1.09}, "mean_of_all_stacks": {"electron_barrier_ev": 2.622, "hole_barrier_ev": 1.726, "percent_with_a_gap": 100.0}, "partly_crystallised": false, "strongest_bragg_peak_of_the_cations": 0.158, "closest_pair_across_without_hydrogen": {"atoms": "Te–O", "angstrom": 2.93}, "hydrogens_on_no_anion": 0, "oxygens_with_two_or_more_hydrogens": 0, "silicons_with_under_four_anions": 0, "quench_ps": 14.7, "structure_from_learned_potential": {"lattice_angstrom": [[12.271, 0.0, 0.0], [-6.135, 10.627, 0.0], [0.0, 0.0, 28.628]], "sites_fractional": [["Mo", 0.1615, 0.6343, 0.0667], ["Te", 0.8282, 0.2981, 0.004], ["Te", 0.8279, 0.3022, 0.1295], ["Mo", 0.3296, 0.9694, 0.0678], ["Te", 0.9944, 0.6353, 0.0046], ["Te", 0.9902, 0.6301, 0.1277], ["Mo", 0.1626, 0.1367, 0.0685], ["Te", 0.8285, 0.8027, 0.0045], ["Te", 0.8279, 0.8, 0.131], ["Mo", 0.3283, 0.4684, 0.0669], ["Te", 0.9944, 0.1328, 0.0061], ["Te", 0.9951, 0.136, 0.1309], ["Mo", 0.4952, 0.802, 0.0673], ["Te", 0.1615, 0.4676, 0.004], ["Te", 0.1621, 0.4689, 0.1296], ["Mo", 0.4948, 0.302, 0.0667], ["Te", 0.1625, 0.9687, 0.0065], ["Te", 0.1619, 0.9695, 0.1303], ["Mo", 0.6629, 0.6357, 0.067], ["Te", 0.3268, 0.3007, 0.0042], ["Te", 0.3301, 0.3037, 0.1301], ["Mo", 0.8284, 0.9673, 0.0687], ["Te", 0.4953, 0.6355, 0.0044], ["Te", 0.4954, 0.635, 0.1295], ["Mo", 0.6615, 0.1348, 0.0673], ["Te", 0.3291, 0.8023, 0.0046], ["Te", 0.3279, 0.8014, 0.1296], ["Mo", 0.825, 0.4647, 0.0656], ["Te", 0.4949, 0.1344, 0.0043], ["Te", 0.4956, 0.1366, 0.1298], ["Mo", 0.9933, 0.802, 0.0676], ["Te", 0.6599, 0.4684, 0.0032], ["Te", 0.6621, 0.4679, 0.1293], ["Mo", 0.9954, 0.3017, 0.0675], ["Te", 0.6627, 0.9676, 0.005], ["Te", 0.6609, 0.9687, 0.1304], ["O", 0.806, 0.9331, 0.6432], ["Si", 0.9451, 0.3308, 0.5132], ["Si", 0.0134, 0.9898, 0.5162], ["Si", 0.5265, 0.982, 0.3363], ["O", 0.061, 0.6966, 0.3033], ["O", 0.6725, 0.572, 0.2704], ["O", 0.9704, 0.8654, 0.2697], ["O", 0.7075, 0.0483, 0.863], ["La", 0.6844, 0.7226, 0.6172], ["O", 0.6168, 0.9118, 0.7634], ["O", 0.1961, 0.6417, 0.3823], ["O", 0.3808, 0.4441, 0.8257], ["Si", 0.0299, 0.1181, 0.7953], ["O", 0.1109, 0.7911, 0.2133], ["O", 0.0808, 0.114, 0.7418], ["Si", 0.3697, 0.8868, 0.4959], ["Si", 0.4782, 0.736, 0.5399], ["La", 0.8737, 0.6006, 0.5041], ["Si", 0.304, 0.2879, 0.8221], ["N", 0.8789, 0.741, 0.6521], ["O", 0.0353, 0.8393, 0.9001], ["Si", 0.6717, 0.1564, 0.6556], ["O", 0.1656, 0.0877, 0.5213], ["O", 0.3939, 0.1429, 0.548], ["O", 0.6413, 0.2512, 0.8202], ["O", 0.9758, 0.4019, 0.3799], ["La", 0.235, 0.1371, 0.3797], ["O", 0.8212, 0.8747, 0.7489], ["O", 0.3137, 0.4277, 0.4693], ["O", 0.9609, 0.5837, 0.7295], ["O", 0.6057, 0.024, 0.6837], ["O", 0.4875, 0.5885, 0.6573], ["O", 0.7721, 0.627, 0.5724], ["Si", 0.26, 0.948, 0.7097], ["O", 0.5095, 0.7187, 0.4866], ["O", 0.8154, 0.4361, 0.236], ["La", 0.9683, 0.3883, 0.6481], ["Si", 0.9643, 0.1465, 0.4413], ["O", 0.5595, 0.3653, 0.6529], ["La", 0.1631, 0.4616, 0.7717], ["Si", 0.413, 0.4305, 0.4309], ["O", 0.9973, 0.6671, 0.5798], ["O", 0.1975, 0.9741, 0.5947], ["O", 0.3306, 0.925, 0.6654], ["Si", 0.8757, 0.6381, 0.6125], ["La", 0.7977, 0.038, 0.5758], ["O", 0.5339, 0.5728, 0.4246], ["La", 0.7253, 0.8784, 0.825], ["O", 0.4095, 0.6778, 0.4038], ["La", 0.4933, 0.4586, 0.718], ["O", 0.2381, 0.4526, 0.6358], ["La", 0.7941, 0.031, 0.7171], ["O", 0.8596, 0.5964, 0.811], ["La", 0.9028, 0.2424, 0.8721], ["Si", 0.7006, 0.4065, 0.6725], ["N", 0.3156, 0.1912, 0.8604], ["O", 0.5886, 0.2657, 0.2743], ["O", 0.4001, 0.8681, 0.3597], ["O", 0.0524, 0.7221, 0.4466], ["O", 0.1982, 0.9828, 0.4304], ["O", 0.0086, 0.3723, 0.719], ["Si", 0.5428, 0.7127, 0.4317], ["N", 0.6727, 0.8214, 0.41], ["O", 0.2845, 0.2756, 0.6083], ["O", 0.3768, 0.7923, 0.5369], ["O", 0.2574, 0.305, 0.6977], ["La", 0.221, 0.7763, 0.6035], ["O", 0.8132, 0.3966, 0.8886], ["O", 0.7059, 0.4916, 0.7176], ["La", 0.8869, 0.6533, 0.886], ["N", 0.2381, 0.9004, 0.511], ["O", 0.9895, 0.2814, 0.4653], ["Si", 0.6324, 0.3874, 0.4505], ["O", 0.3459, 0.9664, 0.7554], ["O", 0.8632, 0.7207, 0.341], ["O", 0.1533, 0.2569, 0.8135], ["O", 0.3628, 0.7113, 0.645], ["O", 0.5112, 0.3239, 0.3517], ["O", 0.6652, 0.4155, 0.5059], ["Si", 0.9326, 0.8755, 0.3251], ["N", 0.4025, 0.596, 0.5692], ["O", 0.3962, 0.5906, 0.7583], ["O", 0.4963, 0.952, 0.2806], ["La", 0.4025, 0.1607, 0.6309], ["O", 0.6107, 0.8356, 0.5654], ["O", 0.5022, 0.0108, 0.4951], ["O", 0.0541, 0.3631, 0.552], ["Si", 0.2314, 0.1766, 0.7287], ["O", 0.0865, 0.1945, 0.4095], ["O", 0.779, 0.4336, 0.3288], ["O", 0.3282, 0.3819, 0.3841], ["La", 0.2513, 0.3808, 0.5439], ["La", 0.9843, 0.6073, 0.3716], ["O", 0.6455, 0.2641, 0.4401], ["O", 0.7401, 0.5106, 0.4228], ["Si", 0.479, 0.5896, 0.8037], ["O", 0.8158, 0.4907, 0.6341], ["O", 0.3454, 0.114, 0.3098], ["O", 0.2113, 0.6705, 0.7425], ["O", 0.8044, 0.1689, 0.6355], ["La", 0.8402, 0.4133, 0.7773], ["O", 0.5432, 0.1211, 0.3475], ["O", 0.9974, 0.1535, 0.9011], ["Si", 0.7553, 0.9458, 0.3768], ["O", 0.9062, 0.1315, 0.7928], ["La", 0.8965, 0.6538, 0.2499], ["Si", 0.1012, 0.6712, 0.7117], ["O", 0.7483, 0.7342, 0.8788], ["O", 0.0829, 0.953, 0.3444], ["La", 0.1062, 0.0487, 0.897], ["Si", 0.2009, 0.3026, 0.6456], ["O", 0.9517, 0.0569, 0.4855], ["O", 0.659, 0.0, 0.3547], ["O", 0.0042, 0.8662, 0.4918], ["O", 0.8329, 0.0842, 0.4123], ["O", 0.5878, 0.1512, 0.6099], ["O", 0.9432, 0.9592, 0.5655], ["N", 0.2393, 0.0702, 0.6945], ["O", 0.0095, 0.9986, 0.8241], ["O", 0.7815, 0.2409, 0.2918], ["N", 0.3475, 0.2489, 0.7684], ["La", 0.163, 0.4331, 0.4045], ["Si", 0.1272, 0.8653, 0.4645], ["La", 0.6129, 0.2045, 0.5262], ["La", 0.1838, 0.9038, 0.2835], ["O", 0.12, 0.8178, 0.7126], ["O", 0.0018, 0.4139, 0.8193], ["Si", 0.3747, 0.5929, 0.628], ["O", 0.8127, 0.2097, 0.5297], ["N", 0.7236, 0.288, 0.6892], ["O", 0.0542, 0.2092, 0.6398], ["O", 0.1056, 0.6274, 0.6584], ["Si", 0.7433, 0.3534, 0.2797], ["O", 0.4818, 0.3506, 0.4452], ["La", 0.7726, 0.2463, 0.3825], ["La", 0.8458, 0.7019, 0.7472], ["Si", 0.252, 0.0288, 0.5425], ["O", 0.9291, 0.4471, 0.4979], ["Si", 0.3324, 0.7526, 0.3971], ["La", 0.4379, 0.8267, 0.7224], ["O", 0.5219, 0.7012, 0.8398], ["La", 0.0148, 0.9573, 0.6457], ["La", 0.4252, 0.129, 0.813], ["O", 0.3288, 0.8122, 0.4469], ["Si", 0.4934, 0.2107, 0.3195], ["O", 0.6012, 0.5904, 0.7793], ["La", 0.6568, 0.5535, 0.3521], ["N", 0.8545, 0.9479, 0.3384], ["H", 0.6131, 0.508, 0.2497], ["H", 0.8502, 0.2455, 0.274], ["H", 0.5591, 0.0124, 0.2598], ["H", 0.1561, 0.7482, 0.2055], ["H", 0.6582, 0.0652, 0.8411], ["H", 0.6578, 0.6797, 0.8799], ["H", 0.6799, 0.297, 0.8495], ["H", 0.7606, 0.3678, 0.916]]}, "structure_after_r2scan": {"lattice_angstrom": [[12.271, 0.0, 0.0], [-6.135, 10.627, 0.0], [0.0, 0.0, 28.628]], "sites_fractional": [["Mo", 0.1732, 0.6028, 0.0672], ["Te", 0.8382, 0.2673, 0.0041], ["Te", 0.838, 0.2698, 0.131], ["Mo", 0.3371, 0.9345, 0.068], ["Te", 0.0037, 0.6034, 0.0053], ["Te", 0.0017, 0.5992, 0.1286], ["Mo", 0.1766, 0.1061, 0.0686], ["Te", 0.8387, 0.7702, 0.0053], ["Te", 0.8389, 0.768, 0.1321], ["Mo", 0.3371, 0.4349, 0.0678], ["Te", 0.0052, 0.1014, 0.0078], ["Te", 0.0058, 0.1041, 0.1307], ["Mo", 0.5056, 0.7723, 0.068], ["Te", 0.172, 0.436, 0.0042], ["Te", 0.1717, 0.4368, 0.1307], ["Mo", 0.5047, 0.2722, 0.0677], ["Te", 0.1728, 0.9377, 0.0054], ["Te", 0.1732, 0.9391, 0.1309], ["Mo", 0.6738, 0.6031, 0.0682], ["Te", 0.3387, 0.2707, 0.0042], ["Te", 0.3405, 0.272, 0.1316], ["Mo", 0.8354, 0.9328, 0.0692], ["Te", 0.5059, 0.604, 0.0056], ["Te", 0.5053, 0.6033, 0.1302], ["Mo", 0.6744, 0.1019, 0.0677], ["Te", 0.3392, 0.7702, 0.0045], ["Te", 0.3374, 0.7689, 0.1309], ["Mo", 0.8337, 0.4317, 0.0668], ["Te", 0.5055, 0.103, 0.0057], ["Te", 0.506, 0.1036, 0.1299], ["Mo", 0.0053, 0.7723, 0.0682], ["Te", 0.6701, 0.4372, 0.0043], ["Te", 0.6716, 0.4355, 0.131], ["Mo", 0.0051, 0.272, 0.0678], ["Te", 0.673, 0.9353, 0.0045], ["Te", 0.6709, 0.9363, 0.1318], ["O", 0.811, 0.9472, 0.6444], ["Si", 0.9533, 0.3471, 0.506], ["Si", 0.0204, 0.0055, 0.5155], ["Si", 0.5297, 0.9927, 0.3341], ["O", 0.0865, 0.719, 0.306], ["O", 0.6878, 0.5992, 0.2682], ["O", 0.9889, 0.8769, 0.2644], ["O", 0.6666, 0.0304, 0.8618], ["La", 0.6888, 0.74, 0.6149], ["O", 0.5924, 0.8988, 0.7639], ["O", 0.2055, 0.6518, 0.3858], ["O", 0.3263, 0.4311, 0.837], ["Si", 0.0023, 0.1034, 0.7946], ["O", 0.128, 0.7829, 0.2139], ["O", 0.0577, 0.1158, 0.7401], ["Si", 0.382, 0.9057, 0.4951], ["Si", 0.4992, 0.7607, 0.5372], ["La", 0.8783, 0.6135, 0.5015], ["Si", 0.2668, 0.2781, 0.8267], ["N", 0.893, 0.7599, 0.6493], ["O", 0.0141, 0.82, 0.9007], ["Si", 0.6646, 0.1714, 0.6607], ["O", 0.1733, 0.1024, 0.5194], ["O", 0.3996, 0.1597, 0.5496], ["O", 0.6246, 0.2508, 0.8204], ["O", 0.9814, 0.4128, 0.3765], ["La", 0.2403, 0.1503, 0.3785], ["O", 0.7864, 0.8523, 0.7493], ["O", 0.3225, 0.4409, 0.4663], ["O", 0.9519, 0.576, 0.7257], ["O", 0.5913, 0.0417, 0.6904], ["O", 0.4985, 0.6201, 0.6604], ["O", 0.7788, 0.6461, 0.5698], ["Si", 0.246, 0.9522, 0.7125], ["O", 0.5349, 0.7438, 0.4835], ["O", 0.8259, 0.4429, 0.2316], ["La", 0.9548, 0.4, 0.6559], ["Si", 0.9575, 0.1462, 0.4378], ["O", 0.5485, 0.3753, 0.6541], ["La", 0.1448, 0.459, 0.78], ["Si", 0.4183, 0.4387, 0.4276], ["O", 0.9972, 0.6671, 0.5781], ["O", 0.2005, 0.9849, 0.5931], ["O", 0.3122, 0.9261, 0.6674], ["Si", 0.8784, 0.6502, 0.6102], ["La", 0.8177, 0.0697, 0.5805], ["O", 0.5379, 0.5804, 0.4221], ["La", 0.6954, 0.863, 0.8274], ["O", 0.4276, 0.7023, 0.4016], ["La", 0.4809, 0.4718, 0.7216], ["O", 0.2569, 0.4719, 0.6314], ["La", 0.7716, 0.0206, 0.7186], ["O", 0.8518, 0.5992, 0.8096], ["La", 0.8646, 0.2201, 0.8725], ["Si", 0.6927, 0.4253, 0.6727], ["N", 0.2819, 0.1794, 0.8629], ["O", 0.6046, 0.2813, 0.2758], ["O", 0.3999, 0.88, 0.3568], ["O", 0.0594, 0.7357, 0.4472], ["O", 0.1972, 0.9928, 0.4289], ["O", 0.9984, 0.3701, 0.7244], ["Si", 0.5567, 0.7242, 0.428], ["N", 0.6862, 0.8112, 0.3989], ["O", 0.2702, 0.2716, 0.6082], ["O", 0.3901, 0.8074, 0.5342], ["O", 0.2397, 0.3076, 0.6958], ["La", 0.2205, 0.7841, 0.6019], ["O", 0.7874, 0.3854, 0.8925], ["O", 0.7017, 0.5193, 0.7152], ["La", 0.8595, 0.6346, 0.8865], ["N", 0.2495, 0.9183, 0.5097], ["O", 0.9455, 0.2682, 0.4562], ["Si", 0.6382, 0.3981, 0.448], ["O", 0.3331, 0.971, 0.7577], ["O", 0.8847, 0.7421, 0.3381], ["O", 0.1138, 0.239, 0.8179], ["O", 0.3623, 0.7265, 0.6414], ["O", 0.5411, 0.3493, 0.3535], ["O", 0.6686, 0.4274, 0.504], ["Si", 0.9481, 0.893, 0.3185], ["N", 0.4332, 0.6236, 0.5688], ["O", 0.376, 0.5725, 0.7637], ["O", 0.4922, 0.972, 0.2783], ["La", 0.3957, 0.1687, 0.6337], ["O", 0.6299, 0.8659, 0.5629], ["O", 0.5142, 0.0314, 0.4966], ["O", 0.0886, 0.3812, 0.5282], ["Si", 0.2119, 0.183, 0.7294], ["O", 0.0862, 0.2056, 0.4092], ["O", 0.8049, 0.475, 0.3213], ["O", 0.3299, 0.3886, 0.3818], ["La", 0.2807, 0.403, 0.5426], ["La", 0.9956, 0.6205, 0.3718], ["O", 0.6552, 0.2764, 0.4397], ["O", 0.7471, 0.5239, 0.4216], ["Si", 0.4447, 0.5646, 0.8128], ["O", 0.8065, 0.5034, 0.6329], ["O", 0.3634, 0.1361, 0.3124], ["O", 0.2005, 0.6698, 0.7454], ["O", 0.7955, 0.1752, 0.6439], ["La", 0.8202, 0.4112, 0.7775], ["O", 0.558, 0.135, 0.3486], ["O", 0.9418, 0.111, 0.9004], ["Si", 0.7596, 0.9443, 0.3683], ["O", 0.8729, 0.1072, 0.7935], ["La", 0.9105, 0.6602, 0.2527], ["Si", 0.0952, 0.6733, 0.7128], ["O", 0.7287, 0.7243, 0.8819], ["O", 0.0966, 0.9771, 0.3384], ["La", 0.0685, 0.0229, 0.8955], ["Si", 0.195, 0.3175, 0.6425], ["O", 0.9539, 0.066, 0.4837], ["O", 0.6562, 0.9942, 0.3501], ["O", 0.0114, 0.8788, 0.4936], ["O", 0.8306, 0.0733, 0.4067], ["O", 0.5861, 0.1672, 0.6133], ["O", 0.9529, 0.9819, 0.5653], ["N", 0.2266, 0.0753, 0.6973], ["O", 0.9891, 0.9802, 0.819], ["O", 0.7987, 0.264, 0.2954], ["N", 0.3186, 0.2555, 0.7722], ["La", 0.163, 0.44, 0.4057], ["Si", 0.1338, 0.8791, 0.4648], ["La", 0.619, 0.2234, 0.5293], ["La", 0.203, 0.918, 0.2815], ["O", 0.108, 0.818, 0.7181], ["O", 0.9699, 0.3994, 0.8226], ["Si", 0.3888, 0.6156, 0.6263], ["O", 0.8336, 0.2477, 0.538], ["N", 0.7188, 0.3092, 0.6913], ["O", 0.0471, 0.247, 0.633], ["O", 0.1085, 0.6407, 0.6588], ["Si", 0.7591, 0.3727, 0.2784], ["O", 0.486, 0.3587, 0.4437], ["La", 0.7827, 0.2496, 0.3859], ["La", 0.8638, 0.7204, 0.746], ["Si", 0.2592, 0.044, 0.5416], ["O", 0.9408, 0.4652, 0.4902], ["Si", 0.3424, 0.7682, 0.3967], ["La", 0.4214, 0.8308, 0.7227], ["O", 0.4966, 0.6857, 0.845], ["La", 0.0167, 0.9638, 0.6442], ["La", 0.4031, 0.1327, 0.8164], ["O", 0.3447, 0.8358, 0.4452], ["Si", 0.5121, 0.2311, 0.3221], ["O", 0.5543, 0.5373, 0.7941], ["La", 0.676, 0.5869, 0.3511], ["N", 0.8606, 0.9578, 0.3282], ["H", 0.6251, 0.5385, 0.2475], ["H", 0.876, 0.2755, 0.2823], ["H", 0.5515, 0.0368, 0.2578], ["H", 0.1616, 0.7265, 0.2144], ["H", 0.6201, 0.0462, 0.8382], ["H", 0.638, 0.6696, 0.8827], ["H", 0.6643, 0.295, 0.8499], ["H", 0.7313, 0.3559, 0.9191]]}, "definitions": "The barrier for holes is the channel's valence edge less the insulator's, and that for electrons is the insulator's conduction edge less the channel's. By our own rule, the glass's valence edge passes over one filled level for every 20 anions, which in oxides usually puts it 0.2 to 0.7 eV under the highest, and with nitrogen can put it further. Its conduction edge passes over up to as many empty levels that are spread over fewer than ten atoms.", "run_times": ["r²SCAN and HSE06 on the channel in our DFT code, 2 runs (3 to 12 atoms): 17 to 235 s each on 16 vCPUs (AMD EPYC, Intel Xeon).", "melt, quench and vibrations of the glass with PET-MAD, 6 runs (101 atoms): 1,865 to 2,825 s each on 4 vCPUs (AMD EPYC).", "r²SCAN relaxation of the glass in our DFT code, 6 runs (101 atoms): 283 to 578 s each on 16 vCPUs (AMD EPYC, Intel Xeon).", "levels of the glass in our DFT code, once with HSE06 and twice with dielectric-dependent PBE0, 6 runs (101 atoms): 199 to 437 s each on 16 vCPUs (AMD EPYC, Intel Xeon).", "melt and quench of the film with PET-MAD, 16 runs (156 atoms): 2,426 to 2,718 s each on 4 vCPUs (AMD EPYC).", "relaxation of the sheet on the film with PET-MAD and D3, 16 runs (192 atoms): 566 to 838 s each on 4 vCPUs (AMD EPYC).", "r²SCAN+rVV10 relaxation of the stack in our DFT code, 16 runs (192 atoms): 123 to 572 s each on 16 vCPUs (AMD EPYC, Intel Xeon)."]}